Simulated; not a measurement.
{"material": "amorphous Si₀.₅Y₀.₅O₁.₅N₀.₁₇ on GaN", "family": "amorphous insulators on GaN and silicon carbide", "design": {"channel": "GaN", "host": "Si", "guest": "Y", "share": 0.5, "nitrogen": 0.1}, "what": "one cell of amorphous Si₀.₅Y₀.₅O₁.₅N₀.₁₇", "formula": "Y21N7O63Si21", "method": "Quenched from the melt with the learned potential PET-MAD, which also gave the vibrations, and relaxed with its cell in r²SCAN (our DFT code). The gap with vibrations is from one snapshot, so its difference from the gap at rest is noisy. A gap is at Γ. It passes over one filled level for every 20 anions, and up to as many empty ones that are spread over fewer than ten atoms. The optical permittivity is from r²SCAN in VASP.", "check_against_measurements": {"summary": "Barriers for holes were compared with 18 photoemission values from three groups, mostly of simple oxides on GaN. A change of insulator within one group's values was 0.63 eV off, against 1.03 eV for predicting no change, but among the metal oxides alone it was hardly better than predicting no change. Barriers for electrons failed the same check (1.6 eV off, no better than no change), and oxynitrides, the interface's own dipole and the other properties are unchecked.", "properties": {"barrier for holes": {"bar": "missed, with an error in a change of 0.63 eV, where 0.5 was allowed and predicting no change gives 1.03", "least_change_taken_as_resolved": "0.65 eV"}}, "failed": {"barrier for electrons": "an error in a change of 1.63 eV, against a bar of 0.50 and 1.60 for predicting no change"}}, "known_limit": "Against 12 measured cases on GaN and SiC, ten of this method's conduction edges were within about 0.8 eV, as often high as low. MgO's was about 3 eV too low, and that of an oxide of Al and Ti 1.5 eV too high. So a change in the barrier for electrons between insulators was no better than predicting none.", "caveats": ["By our own rule, a cell is partly crystallised if its cations' strongest Bragg peak is over half a perfect crystal's. Glassy ones have 0.15 to 0.4 of it, and some lie between.", "The hybrid's gaps of these glasses can miss those of real films by about 2 eV either way. Silica's is 9.9 eV against a measured 8.9 (Afanas'ev and Stesmans, 2000), and MgO's barriers on GaN are 2.3 eV for holes and 0.1 for electrons, against a measured 1.2 and 2.8 (Supardan and colleagues, 2019)."], "quench_ps": 13.8, "partly_crystallised": false, "density_g_cm3": 3.837, "optical_permittivity_zz": 3.18, "gap_ev": {"r2scan": 4.027, "hse06": 4.925, "dielectric_dependent_pbe0": 6.201, "dielectric_dependent_pbe0_with_vibrations": 6.346}, "cations": {"Si": {"anions_around": 4.0, "median_bond_angstrom": 1.636}, "Y": {"anions_around": 6.81, "median_bond_angstrom": 2.348}}, "largest_force_left_ev_angstrom": 0.039, "structure_from_learned_potential": {"lattice_angstrom": [[11.576, 0.0, 0.0], [0.0, 11.576, 0.0], [0.0, 0.0, 11.576]], "sites_fractional": [["Y", 0.0691, 0.6662, 0.2615], ["Si", 0.0007, 0.7532, 0.0247], ["O", 0.3327, 0.8505, 0.1136], ["Y", 0.0266, 0.8842, 0.7571], ["N", 0.4184, 0.1413, 0.5701], ["O", 0.8946, 0.0207, 0.6934], ["Y", 0.4588, 0.3427, 0.5046], ["Y", 0.504, 0.1738, 0.7493], ["Y", 0.5088, 0.3005, 0.1992], ["O", 0.9649, 0.7167, 0.4207], ["Si", 0.5873, 0.8341, 0.4334], ["O", 0.3377, 0.1211, 0.8096], ["O", 0.76, 0.5563, 0.7211], ["O", 0.9771, 0.2151, 0.3414], ["O", 0.2115, 0.181, 0.3954], ["O", 0.0119, 0.4695, 0.2674], ["O", 0.8311, 0.1433, 0.895], ["O", 0.405, 0.524, 0.7396], ["O", 0.1041, 0.2995, 0.5994], ["Y", 0.5458, 0.8771, 0.114], ["O", 0.3666, 0.9152, 0.5587], ["O", 0.933, 0.9464, 0.4358], ["O", 0.0219, 0.8824, 0.9629], ["Y", 0.3364, 0.7922, 0.3089], ["O", 0.2907, 0.421, 0.4449], ["Y", 0.7395, 0.6388, 0.9426], ["N", 0.5286, 0.7925, 0.3093], ["O", 0.5978, 0.3063, 0.6362], ["O", 0.7915, 0.4706, 0.4702], ["Y", 0.0965, 0.5595, 0.8777], ["O", 0.5896, 0.2929, 0.899], ["Si", 0.7263, 0.2559, 0.6444], ["Y", 0.7748, 0.0217, 0.5046], ["Si", 0.3031, 0.4356, 0.7563], ["O", 0.1594, 0.7343, 0.7876], ["O", 0.6536, 0.1789, 0.1415], ["Si", 0.3095, 0.4906, 0.321], ["Y", 0.1266, 0.9946, 0.3898], ["O", 0.3706, 0.6445, 0.1476], ["Si", 0.4257, 0.0262, 0.4832], ["Si", 0.8404, 0.4531, 0.7781], ["Y", 0.2375, 0.3174, 0.0561], ["O", 0.7467, 0.1184, 0.3401], ["O", 0.3275, 0.1881, 0.1793], ["O", 0.7412, 0.941, 0.8313], ["O", 0.4418, 0.2244, 0.357], ["Si", 0.3284, 0.1504, 0.3152], ["O", 0.5412, 0.936, 0.9395], ["N", 0.3462, 0.0087, 0.3567], ["Y", 0.2385, 0.1702, 0.6393], ["Si", 0.9899, 0.4024, 0.1455], ["O", 0.819, 0.4515, 0.9158], ["O", 0.2536, 0.6194, 0.3399], ["O", 0.7092, 0.9533, 0.1852], ["Si", 0.9792, 0.8301, 0.5047], ["Si", 0.7403, 0.0865, 0.2046], ["O", 0.191, 0.4939, 0.6899], ["Si", 0.6124, 0.886, 0.8337], ["Y", 0.1173, 0.3526, 0.392], ["N", 0.145, 0.7091, 0.0605], ["Si", 0.6616, 0.4993, 0.4201], ["O", 0.5389, 0.9382, 0.718], ["O", 0.3857, 0.7684, 0.7276], ["O", 0.3471, 0.3184, 0.6915], ["N", 0.6559, 0.723, 0.0923], ["O", 0.6829, 0.5979, 0.3229], ["O", 0.727, 0.8377, 0.4388], ["O", 0.6307, 0.7484, 0.8161], ["Y", 0.8087, 0.3074, 0.3586], ["O", 0.445, 0.4718, 0.2925], ["Y", 0.8935, 0.5971, 0.5695], ["Si", 0.2855, 0.7771, 0.8267], ["N", 0.9284, 0.7412, 0.149], ["O", 0.1547, 0.8461, 0.2824], ["O", 0.2704, 0.9078, 0.8811], ["O", 0.0566, 0.2689, 0.1434], ["O", 0.2422, 0.4149, 0.8825], ["Si", 0.8026, 0.0607, 0.7902], ["O", 0.6221, 0.424, 0.0878], ["Si", 0.2352, 0.0451, 0.8629], ["Si", 0.5439, 0.4091, 0.9664], ["O", 0.1417, 0.0421, 0.7566], ["Si", 0.9914, 0.1625, 0.2115], ["N", 0.9755, 0.4838, 0.7302], ["Si", 0.2919, 0.7188, 0.0613], ["O", 0.5742, 0.5275, 0.8984], ["O", 0.5389, 0.7691, 0.56], ["O", 0.9425, 0.6767, 0.9182], ["O", 0.8065, 0.326, 0.7307], ["Y", 0.1573, 0.9369, 0.0916], ["O", 0.0582, 0.4529, 0.0357], ["O", 0.4217, 0.3727, 0.0306], ["Y", 0.5508, 0.5933, 0.1828], ["O", 0.6991, 0.126, 0.7066], ["O", 0.562, 0.9755, 0.4685], ["O", 0.3386, 0.6986, 0.9296], ["O", 0.2345, 0.4127, 0.2297], ["Y", 0.764, 0.2801, 0.002], ["O", 0.0747, 0.0533, 0.2143], ["O", 0.6292, 0.372, 0.3592], ["Si", 0.0759, 0.4322, 0.6357], ["O", 0.8688, 0.126, 0.1516], ["O", 0.1942, 0.0964, 0.9849], ["Si", 0.457, 0.8512, 0.6422], ["O", 0.0402, 0.4889, 0.5117], ["O", 0.1047, 0.8787, 0.5473], ["O", 0.9186, 0.7843, 0.6246], ["Y", 0.7709, 0.77, 0.2494], ["O", 0.8561, 0.3631, 0.1532], ["O", 0.7918, 0.2194, 0.5291], ["Y", 0.5644, 0.5968, 0.7073], ["O", 0.569, 0.52, 0.5223]]}, "structure_after_r2scan": {"lattice_angstrom": [[11.831, -0.141, 0.05], [-0.141, 11.458, -0.185], [0.05, -0.185, 11.379]], "sites_fractional": [["Y", 0.0703, 0.6649, 0.2601], ["Si", 0.0029, 0.7561, 0.0275], ["O", 0.3384, 0.832, 0.1226], ["Y", 0.0197, 0.8877, 0.7699], ["N", 0.4147, 0.1326, 0.5756], ["O", 0.8914, 0.0199, 0.6925], ["Y", 0.45, 0.3549, 0.5192], ["Y", 0.5042, 0.1612, 0.7497], ["Y", 0.5142, 0.299, 0.2018], ["O", 0.974, 0.7151, 0.4253], ["Si", 0.5867, 0.8298, 0.4321], ["O", 0.3362, 0.1281, 0.8143], ["O", 0.7676, 0.5619, 0.7271], ["O", 0.9809, 0.2092, 0.3394], ["O", 0.2156, 0.1783, 0.3995], ["O", 0.0167, 0.4662, 0.2708], ["O", 0.8293, 0.1455, 0.8949], ["O", 0.4058, 0.5217, 0.7155], ["O", 0.1046, 0.294, 0.6018], ["Y", 0.5436, 0.8777, 0.1212], ["O", 0.3745, 0.899, 0.5389], ["O", 0.9292, 0.9434, 0.4359], ["O", 0.029, 0.8887, 0.9759], ["Y", 0.3313, 0.8047, 0.3321], ["O", 0.289, 0.4293, 0.4471], ["Y", 0.7416, 0.6452, 0.941], ["N", 0.519, 0.7856, 0.3104], ["O", 0.5941, 0.3028, 0.6384], ["O", 0.7932, 0.4806, 0.4649], ["Y", 0.1007, 0.5633, 0.8817], ["O", 0.5921, 0.2844, 0.8964], ["Si", 0.7209, 0.2583, 0.6466], ["Y", 0.7742, 0.0246, 0.5011], ["Si", 0.3018, 0.4402, 0.7536], ["O", 0.1524, 0.7462, 0.7827], ["O", 0.6567, 0.1761, 0.1396], ["Si", 0.3114, 0.4925, 0.3195], ["Y", 0.1105, 0.0054, 0.3862], ["O", 0.3646, 0.611, 0.1221], ["Si", 0.431, 0.0232, 0.4789], ["Si", 0.8418, 0.4573, 0.7845], ["Y", 0.2462, 0.3107, 0.0547], ["O", 0.7505, 0.1214, 0.3393], ["O", 0.3333, 0.1878, 0.1821], ["O", 0.7327, 0.9426, 0.8278], ["O", 0.4404, 0.236, 0.3657], ["Si", 0.3336, 0.1539, 0.3196], ["O", 0.5386, 0.9397, 0.9452], ["N", 0.3579, 0.0124, 0.3494], ["Y", 0.2364, 0.1642, 0.6392], ["Si", 0.9913, 0.4009, 0.144], ["O", 0.818, 0.462, 0.9243], ["O", 0.2568, 0.6229, 0.3332], ["O", 0.7083, 0.9514, 0.1855], ["Si", 0.9809, 0.834, 0.5087], ["Si", 0.7419, 0.0869, 0.2012], ["O", 0.1871, 0.4952, 0.6952], ["Si", 0.6054, 0.8876, 0.8351], ["Y", 0.1221, 0.3508, 0.3907], ["N", 0.1443, 0.7099, 0.0607], ["Si", 0.6657, 0.5003, 0.4124], ["O", 0.5311, 0.939, 0.7198], ["O", 0.3743, 0.7739, 0.7226], ["O", 0.3364, 0.3182, 0.6872], ["N", 0.6526, 0.7253, 0.09], ["O", 0.68, 0.602, 0.3187], ["O", 0.7234, 0.8365, 0.4353], ["O", 0.6211, 0.7487, 0.8166], ["Y", 0.8165, 0.3116, 0.358], ["O", 0.4451, 0.4726, 0.295], ["Y", 0.9011, 0.5963, 0.5723], ["Si", 0.2774, 0.7829, 0.8243], ["N", 0.929, 0.7342, 0.1509], ["O", 0.1565, 0.8524, 0.2844], ["O", 0.2737, 0.9132, 0.8919], ["O", 0.0553, 0.2679, 0.1364], ["O", 0.2507, 0.4247, 0.8861], ["Si", 0.7981, 0.0617, 0.7871], ["O", 0.6206, 0.4246, 0.0862], ["Si", 0.2371, 0.0498, 0.8692], ["Si", 0.5447, 0.4023, 0.964], ["O", 0.1431, 0.04, 0.7655], ["Si", 0.991, 0.1592, 0.2031], ["N", 0.9756, 0.4788, 0.736], ["Si", 0.2902, 0.7046, 0.0605], ["O", 0.5726, 0.5188, 0.891], ["O", 0.5429, 0.765, 0.5617], ["O", 0.947, 0.6867, 0.9113], ["O", 0.7955, 0.3295, 0.7412], ["Y", 0.1746, 0.9343, 0.0949], ["O", 0.0524, 0.4584, 0.0338], ["O", 0.4265, 0.3598, 0.0282], ["Y", 0.5414, 0.598, 0.1825], ["O", 0.6989, 0.1235, 0.7015], ["O", 0.5654, 0.9747, 0.468], ["O", 0.3226, 0.6939, 0.9193], ["O", 0.2354, 0.408, 0.2301], ["Y", 0.7611, 0.2855, 0.0011], ["O", 0.0717, 0.0502, 0.2046], ["O", 0.6408, 0.3721, 0.3455], ["Si", 0.0743, 0.4273, 0.6397], ["O", 0.8689, 0.122, 0.1467], ["O", 0.1993, 0.1041, 0.9942], ["Si", 0.4552, 0.8464, 0.6378], ["O", 0.0405, 0.4822, 0.5145], ["O", 0.1019, 0.8941, 0.5471], ["O", 0.922, 0.7861, 0.6295], ["Y", 0.7708, 0.769, 0.2439], ["O", 0.8593, 0.3613, 0.1553], ["O", 0.792, 0.2281, 0.5308], ["Y", 0.5708, 0.5903, 0.7068], ["O", 0.5757, 0.5159, 0.5195]]}, "run_times": ["r²SCAN and HSE06 on the channel's crystal in our DFT code (4 atoms): 11 s on 16 vCPUs (Intel Xeon).", "melt, quench and vibrations of the glass with PET-MAD, 6 runs (112 atoms): 2,660 to 3,033 s each on 4 vCPUs (AMD EPYC).", "r²SCAN relaxation of the glass in our DFT code, 6 runs (112 atoms): 192 to 630 s each on 16 vCPUs (AMD EPYC, Intel Xeon).", "levels of the glass in our DFT code, once with HSE06 and twice with dielectric-dependent PBE0, 6 runs (112 atoms): 183 to 418 s each on 16 vCPUs (AMD EPYC, Intel Xeon).", "melt and quench of the insulator on the channel with PET-MAD, 10 runs (294 atoms): 1,154 to 3,158 s each on 16 vCPUs (AMD EPYC, Intel Xeon).", "r²SCAN relaxation of the stack in our DFT code, 10 runs (384 atoms): 391 to 942 s each on 16 vCPUs (AMD EPYC, Intel Xeon)."]}